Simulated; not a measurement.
{"material": "amorphous Ge₂₂Se₃₉Te₃₉", "nominal_atomic_percent": {"Ge": 22.0, "Se": 39.0, "Te": 39.0}, "how_its_cells_were_made": "A learned potential (a NEP) cooled 6 melts of about 100 atoms (starting temperature 1200 K) at 0.7 K/ps, under 0.3 GPa, and another, PET-MAD, annealed them. VASP, in r²SCAN+rVV10 without spin, then relaxed each glass's atoms and volume at 0 K. The melts were cooled under a load, which was chosen to bring six trial glasses near their measured densities. So fast a quench leaves more disorder than a real glass has, and the composition may really crystallise or unmix.", "cell": "Number 3 of 6. One cell's values scatter about the glass's.", "atoms_in_the_cell": {"Ge": 22, "Se": 39, "Te": 39}, "structure": {"method": "A learned potential's quench, last relaxed in r²SCAN+rVV10 by our DFT code.", "cubic_cell_side_angstrom": 14.845, "positions_angstrom": {"Ge": [[2.53, 4.8, 5.61], [6.75, 8.37, 6.65], [10.25, 8.83, 7.42], [8.74, 0.72, 6.66], [1.87, 0.13, 9.73], [11.3, 2.64, 8.55], [7.11, 12.44, 5.83], [6.31, 14.77, 13.78], [14.47, 12.09, 10.61], [9.27, 5.8, 8.83], [5.69, 5.06, 10.51], [10.58, 3.44, 5.03], [6.07, 2.55, 12.19], [14.42, 7.0, 14.49], [4.7, 10.5, 5.06], [3.35, 11.77, 11.04], [5.67, 9.21, 12.84], [5.45, 11.44, 13.78], [12.5, 11.34, 4.82], [2.47, 3.97, 9.04], [14.77, 12.99, 7.11], [1.38, 2.55, 2.98]], "Se": [[8.41, 2.96, 5.89], [0.7, 5.67, 12.82], [7.01, 6.63, 9.32], [10.71, 11.41, 10.84], [8.22, 9.55, 8.44], [12.25, 3.76, 6.68], [3.52, 5.88, 10.06], [4.45, 9.28, 7.05], [13.23, 13.51, 5.39], [7.13, 10.22, 4.73], [8.67, 13.97, 4.82], [6.14, 4.82, 12.85], [9.69, 6.62, 6.56], [6.76, 12.86, 12.43], [5.92, 2.82, 9.83], [10.76, 0.41, 7.89], [3.86, 13.64, 9.65], [10.47, 10.71, 5.96], [12.04, 8.65, 8.93], [0.42, 14.19, 11.45], [13.18, 2.56, 9.94], [9.27, 3.5, 9.47], [3.71, 3.32, 7.09], [0.43, 5.02, 8.38], [4.39, 1.11, 13.03], [6.04, 14.38, 1.22], [8.0, 1.48, 13.07], [1.44, 10.65, 10.17], [10.78, 5.03, 3.22], [3.4, 9.65, 3.26], [13.13, 12.42, 8.71], [14.63, 0.83, 2.48], [1.56, 6.52, 6.96], [4.79, 12.86, 5.33], [11.81, 12.32, 2.74], [11.23, 1.6, 3.66], [2.13, 2.33, 10.72], [0.51, 3.73, 4.84], [3.16, 12.05, 13.41]], "Te": [[4.94, 9.76, 10.42], [10.25, 7.54, 3.52], [14.76, 11.19, 1.98], [7.98, 8.1, 12.47], [7.8, 4.43, 2.26], [9.63, 10.46, 14.57], [11.13, 6.73, 10.39], [11.69, 0.23, 0.29], [2.6, 11.99, 2.21], [12.64, 8.42, 2.47], [13.22, 3.5, 14.12], [9.69, 1.87, 1.56], [6.6, 0.21, 8.02], [1.07, 0.47, 7.32], [6.06, 8.55, 1.54], [14.69, 5.96, 2.01], [12.33, 1.62, 12.27], [4.0, 6.15, 3.87], [5.42, 2.11, 3.98], [1.45, 11.06, 6.43], [8.56, 7.8, 0.4], [4.1, 7.75, 14.29], [9.71, 13.47, 14.05], [5.48, 3.27, 1.46], [10.92, 5.01, 14.4], [14.43, 9.55, 4.79], [12.02, 7.4, 13.6], [6.56, 5.94, 4.71], [3.11, 0.74, 3.64], [9.43, 11.61, 2.23], [0.63, 9.36, 14.04], [12.82, 10.83, 12.24], [1.45, 14.65, 0.79], [1.77, 4.05, 0.92], [10.18, 13.85, 11.31], [7.57, 12.45, 8.37], [6.16, 11.73, 1.39], [14.41, 12.93, 14.52], [1.99, 7.79, 12.09]]}}, "density": {"method": "The volume that VASP's r²SCAN+rVV10 gave after the learned potential's quench.", "known_error": "It was about 4% under the measured density in 32 chalcogenide glasses and films.", "g_per_cm3": 4.9}, "thermal_conductivity": {"method": "Calculated by the harmonic theory of Allen and Feldman, in r²SCAN+rVV10 without spin, by our plane-wave PAW DFT code. That relaxed the cell's atoms again at its volume, to 0.003 eV/Å, and found its force constants by perturbation theory, at 300 eV and Γ. They were interpolated to 4×4×4 wavevectors, with the long-ranged forces of the Born charges. A mode's diffusivity sums its couplings to the others by the heat flux, and we gave that sum's delta function a Gaussian's standard deviation of 0.32 meV, which is four spacings of the lower half of the modes. The modes have Bose–Einstein statistics, and the structure is frozen at every temperature. Anharmonicity, the long free paths of sound waves, any electrons' heat and a film's interfaces are left out.", "known_error": "It usually reads low, and it failed its check on changes. For about 35 chalcogenide glasses and films at room temperature, it gave a median of about 0.75 of the measured value, and 0.6 to 1.15 for eight in ten. Most bulk selenides read about 0.7, as did Ge₂Sb₂Te₅, the best-measured film, while one laboratory's films and two Te-rich glasses mostly read high. It followed the changes among bulk Ge–Ga–Se glasses, but among like tellurides it did worse than assuming none. Other temperatures are unchecked, and many such glasses soften or crystallise below 600 K.", "at_300_k_w_per_m_k": 0.132, "along_x_y_and_z_at_300_k_w_per_m_k": [0.123, 0.138, 0.134], "by_temperature_w_per_m_k": {"100 K": 0.123, "150 K": 0.128, "200 K": 0.13, "250 K": 0.131, "300 K": 0.132, "400 K": 0.132, "500 K": 0.133, "600 K": 0.133}}, "dielectric_response": {"method": "Perturbation theory in r²SCAN+rVV10 by our DFT code, on one shifted k-point, with the ions' part from the harmonic modes at Γ. One soft mode can dominate that part in a cell.", "known_error": "These weren't checked against measurements, and defect levels in a quenched cell's gap can inflate them. In 99 chalcogenide cells the electronic constant was a median 6% above that of a method in VASP, and the static one 9%. In this cell, the program warned that the k-points may be too few for this response.", "electronic_dielectric_constant": 11.6, "static_dielectric_constant": 21.0, "mean_born_charges_e": {"Ge": 2.47, "Se": -1.41, "Te": 0.02}}, "run_times": ["r²SCAN+rVV10 relaxation, perturbation theory with a field and Allen–Feldman sums in our DFT code (100 atoms): 3,180 s on 16 vCPUs (AMD EPYC)."]}